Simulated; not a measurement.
{"material": "amorphous SiO₂/largely crystalline HfO₂ with an oxide layer of 50% Dy and 50% Sn", "family": "dipole layers between amorphous silica and largely crystalline hafnia", "design": {"dopant": "Sn", "codopant": "Dy", "share": 50}, "added_cations_1e14_per_cm2": {"Dy": 3.63, "Sn": 3.63}, "method": "Learned potentials made this structure. NEP89 quenched the two films, and PET-MAD relaxed them, and then, with every mass set to 25 u, melted the middle of the stack at 5000 K, held it at 3200 K for 4.5 ps, cooled it to 1400 K in 9 ps and then to 100 K, and relaxed it. r²SCAN in our DFT code at 500 eV (PAW, Γ point, dipole correction) then relaxed it for up to 12 steps, towards 0.12 eV/Å. Atoms tagged 0 stayed where the potentials put them, and those tagged 2 moved as one body. The undoped stacks' and crystalline oxides' values were calculated beforehand in our DFT code, with the same PAW files. A threshold shift is the vacuum step of a blank, which is the same stack with a layer of HfO₂, less this stack's. The learned potential is poor for open 4f shells, so it melted Y in place of Dy, and only the DFT relaxation tells the two apart. There Dy is trivalent, with its 4f electrons held in the core, so their levels are left out of the gap.", "check_against_measurements": "This method missed its check: for six elements, differences between mean shifts were 0.32 V off, where 0.25 was allowed and predicting no change gives 0.44. That supports a large change's direction, and not its size. The other quantities are unchecked. Measured with Dy alone, in other stacks: about −0.25 V from a 1 nm cap, of which an unknown share reached the interface (Van Elshocht et al., Journal of Vacuum Science and Technology B 27, 209, 2009). No measured shift was compared for Sn.", "limits": "There is no silicon channel, gate metal or fixed charge, and the layer was put at the interface by hand. The potentials have no explicit long-range electrostatics. PET-MAD's energies favour large dipoles more than r²SCAN's do, so it probably exaggerates differences between layers. The slab's free faces can set its gap. The melt's height is fixed by an assumed volume for each oxide, which the added thickness mostly repeats.", "note": "This is one small glass. Its step scatters from glass to glass by 0.6 to 1.2 V, depending on the layer, so only the mean of many is a prediction. A state's shares are as our DFT code divides it among the atoms, and another division would give other shares.", "caution": "Some of these results are doubtful; see the notes after them.", "zero_of_the_shifts": "The blank only adds HfO₂ to HfO₂, which should shift nothing, yet its vacuum step lies 0.26 ± 0.05 V from that of the stack with no layer, for an unknown cause. So the zero of these shifts is unsure by about that much, and those from the blank were mostly more negative than the measured ones. This layer's mean shift is negative from the blank and positive from the stack with no layer, so the calculation doesn't show which way it moves a threshold.", "threshold_shift_of_all_cells_V": {"mean": -0.231, "standard_error": 0.069, "cells": 121, "mean_from_the_stack_with_no_layer": 0.03}, "r2SCAN": {"vacuum_step_hafnia_less_silica_eV": -1.69, "slab_gap_eV": 3.893, "highest_filled_state_shares": {"Si": 0.01, "O": 0.95, "Hf": 0.01, "Dy": 0.02, "Sn": 0.02}, "lowest_empty_state_shares": {"Si": 0.04, "O": 0.58, "Hf": 0.11, "Dy": 0.03, "Sn": 0.24}, "threshold_shift_V": -0.004, "largest_force_left_eV_per_angstrom": 0.084, "dopants": {"Dy": {"effective_coordination_number": 5.44, "oxygen_bond_angstrom": 2.288, "share_of_its_oxygens_on_Si": 0.5, "share_of_its_oxygens_on_Hf": 0.45}, "Sn": {"effective_coordination_number": 4.99, "oxygen_bond_angstrom": 2.04, "share_of_its_oxygens_on_Si": 0.62, "share_of_its_oxygens_on_Hf": 0.33}}, "Si_O_Si_bridges": 40, "oxygens_on_one_Si": 16, "O_O_bonds": 0}, "structure_from_the_learned_potentials": {"cell_angstrom": [10.5, 10.5, 29.0], "elements": "Si O O O O O Si O O O O O Si Si O Si O O O Si O O O Si O Si Si Si O O Si Si O Si Si Si O O O Si Si O Si O O Si O O O O O Si O Si O O O O Si O Si O Si O O O O O O O O O O O O O O O Hf Hf O O O O O Hf Hf Hf Hf O O O O O O O Hf O Hf Hf O Hf O Hf Hf O O O O O Hf O O O O O O Hf O O O Hf O O Hf Hf O Hf O O Hf O Hf Hf O Hf O O O O O O Hf Hf O Dy Sn O O Dy O O Dy O O O O O O O Dy Sn Sn O O Sn", "tags": "1101111100111111100001001000011101100010000010000010101010100010111001111112221212212121112122112122222122211121121221121211111222122122111222111111111111111111111111", "positions_angstrom": [[9.528, 1.428, 11.618], [0.346, 7.408, 13.352], [5.498, 1.942, 7.698], [3.588, 8.096, 9.728], [8.199, 2.31, 12.001], [5.492, 6.393, 10.401], [2.572, 6.88, 9.314], [6.728, 3.664, 13.875], [8.62, 5.064, 6.599], [3.021, 6.167, 7.905], [2.959, 1.999, 12.299], [7.287, 4.695, 11.579], [5.101, 7.934, 10.273], [6.937, 3.234, 12.344], [3.013, 7.42, 12.579], [7.154, 6.99, 15.452], [4.872, 0.273, 11.822], [2.45, 4.68, 5.696], [6.457, 4.384, 7.927], [3.416, 8.642, 6.16], [3.221, 0.674, 7.338], [8.279, 5.789, 9.274], [1.993, 8.897, 6.956], [6.089, 3.212, 6.876], [10.409, 5.091, 14.468], [8.752, 9.887, 7.221], [2.376, 6.126, 6.39], [6.188, 8.374, 7.71], [5.011, 3.895, 5.873], [4.353, 5.187, 12.552], [2.978, 5.883, 12.1], [4.302, 1.719, 11.409], [9.232, 0.253, 5.921], [8.426, 5.796, 10.917], [0.222, 5.772, 13.046], [0.744, 7.982, 7.482], [3.233, 3.182, 7.691], [9.786, 8.64, 7.393], [1.106, 7.542, 9.015], [7.53, 5.58, 7.714], [8.826, 3.444, 6.5], [0.48, 1.343, 7.539], [0.002, 1.269, 5.979], [3.533, 9.895, 5.129], [2.564, 5.814, 10.52], [3.462, 3.5, 6.092], [7.404, 2.807, 6.028], [4.726, 8.61, 7.093], [8.807, 0.345, 8.54], [3.287, 2.171, 5.185], [5.395, 8.371, 11.865], [3.953, 1.818, 8.24], [9.205, 10.395, 11.846], [2.821, 0.724, 5.732], [1.748, 5.103, 12.858], [9.991, 2.781, 5.572], [1.718, 10.126, 12.646], [9.069, 2.975, 8.042], [5.292, 9.656, 12.89], [6.768, 6.92, 7.292], [9.789, 1.638, 8.599], [0.836, 6.633, 6.552], [1.672, 1.204, 12.973], [7.237, 9.408, 7.047], [3.885, 1.666, 9.833], [10.104, 1.856, 10.143], [0.289, 1.926, 12.534], [3.229, 7.18, 5.478], [1.272, 0.677, 5.218], [9.865, 5.469, 11.651], [5.547, 2.721, 11.664], [6.111, 8.71, 9.286], [0.818, 1.928, 19.658], [8.823, 5.388, 20.18], [6.812, 8.365, 16.322], [9.972, 5.33, 23.822], [1.915, 5.336, 23.861], [7.483, 3.588, 22.053], [2.349, 1.759, 18.396], [0.767, 0.08, 23.442], [8.97, 1.654, 16.385], [10.009, 3.579, 21.864], [1.916, 8.829, 23.861], [0.778, 5.131, 19.551], [4.717, 5.342, 23.803], [10.125, 0.102, 19.709], [3.347, 8.834, 22.326], [9.966, 3.53, 19.793], [2.352, 5.493, 18.348], [6.35, 7.025, 18.395], [4.718, 1.841, 23.804], [8.834, 8.719, 20.15], [10.009, 7.082, 21.865], [4.758, 7.086, 21.844], [3.614, 1.778, 20.171], [6.257, 10.38, 17.913], [8.6, 5.337, 22.349], [7.056, 5.523, 16.251], [8.6, 1.837, 22.348], [0.767, 7.082, 23.443], [7.485, 7.089, 22.053], [6.008, 0.09, 23.436], [4.717, 8.839, 23.8], [2.285, 8.85, 18.489], [0.769, 3.581, 23.443], [2.229, 0.082, 22.043], [4.757, 3.585, 21.848], [3.56, 8.869, 20.144], [6.097, 6.87, 14.224], [3.591, 5.396, 20.174], [6.01, 3.588, 23.436], [0.967, 10.478, 17.872], [8.705, 10.478, 18.32], [7.157, 5.339, 23.866], [6.118, 1.856, 19.561], [2.232, 3.585, 22.046], [9.972, 8.838, 23.82], [7.465, 8.751, 18.468], [6.104, 5.182, 19.987], [1.919, 1.831, 23.861], [0.866, 8.927, 19.944], [6.01, 7.089, 23.433], [3.562, 7.17, 18.228], [1.966, 8.24, 15.745], [4.924, 7.068, 19.778], [7.452, 5.315, 18.466], [8.89, 7.026, 18.064], [3.348, 1.834, 22.329], [7.16, 1.841, 23.871], [7.481, 0.091, 22.054], [4.918, 3.544, 19.66], [7.157, 8.84, 23.867], [3.348, 5.336, 22.328], [5.01, 0.129, 19.668], [2.229, 7.084, 22.041], [8.599, 8.84, 22.347], [8.646, 7.262, 14.932], [1.293, 2.408, 16.83], [4.01, 3.894, 15.409], [4.756, 0.087, 21.847], [9.977, 1.831, 23.817], [10.008, 0.078, 21.862], [10.159, 7.091, 19.688], [7.582, 1.746, 17.815], [4.18, 9.544, 14.105], [8.928, 8.92, 13.336], [0.205, 0.82, 16.029], [1.571, 5.275, 16.568], [6.102, 8.906, 19.982], [5.7, 10.195, 15.762], [6.675, 9.858, 13.714], [8.654, 3.576, 18.285], [0.137, 6.922, 15.955], [1.013, 7.256, 18.13], [3.567, 0.08, 18.109], [6.293, 1.81, 16.153], [3.297, 3.591, 18.33], [8.881, 1.788, 20.248], [6.103, 3.794, 17.832], [1.686, 1.481, 14.584], [1.933, 3.794, 15.066], [2.192, 8.656, 13.857], [5.894, 3.776, 15.718], [10.184, 9.753, 14.954], [7.88, 7.099, 11.767], [6.016, 6.268, 12.356]]}, "structure_after_r2SCAN": {"cell_angstrom": [10.5, 10.5, 29.0], "elements": "Si O O O O O Si O O O O O Si Si O Si O O O Si O O O Si O Si Si Si O O Si Si O Si Si Si O O O Si Si O Si O O Si O O O O O Si O Si O O O O Si O Si O Si O O O O O O O O O O O O O O O Hf Hf O O O O O Hf Hf Hf Hf O O O O O O O Hf O Hf Hf O Hf O Hf Hf O O O O O Hf O O O O O O Hf O O O Hf O O Hf Hf O Hf O O Hf O Hf Hf O Hf O O O O O O Hf Hf O Dy Sn O O Dy O O Dy O O O O O O O Dy Sn Sn O O Sn", "tags": "1101111100111111100001001000011101100010000010000010101010100010111001111112221212212121112122112122222122211121121221121211111222122122111222111111111111111111111111", "positions_angstrom": [[9.585, 1.2, 11.566], [0.239, 6.976, 13.191], [5.498, 1.942, 7.698], [3.535, 8.023, 9.725], [8.305, 2.127, 11.967], [5.46, 6.218, 10.153], [2.5, 6.84, 9.299], [6.735, 3.508, 13.665], [8.62, 5.064, 6.599], [3.021, 6.167, 7.905], [2.988, 1.678, 12.256], [7.233, 4.418, 11.317], [5.058, 7.766, 10.163], [6.986, 2.985, 12.183], [2.933, 7.004, 12.774], [6.984, 6.602, 15.161], [4.82, -0.058, 11.632], [2.45, 4.68, 5.696], [6.457, 4.384, 7.927], [3.416, 8.642, 6.16], [3.221, 0.674, 7.338], [8.311, 5.75, 9.183], [1.993, 8.897, 6.956], [6.089, 3.212, 6.876], [10.157, 4.624, 14.155], [8.752, 9.887, 7.221], [2.376, 6.126, 6.39], [6.188, 8.374, 7.71], [5.011, 3.895, 5.873], [4.244, 4.817, 12.212], [2.857, 5.596, 12.019], [4.323, 1.441, 11.339], [9.232, 0.253, 5.921], [8.382, 5.568, 10.784], [0.115, 5.362, 12.818], [0.744, 7.982, 7.482], [3.233, 3.182, 7.691], [9.786, 8.64, 7.393], [1.057, 7.537, 9.014], [7.53, 5.58, 7.714], [8.826, 3.444, 6.5], [0.48, 1.343, 7.539], [0.002, 1.269, 5.979], [3.533, 9.895, 5.129], [2.399, 5.754, 10.467], [3.462, 3.5, 6.092], [7.404, 2.807, 6.028], [4.726, 8.61, 7.093], [8.807, 0.345, 8.54], [3.287, 2.171, 5.185], [5.276, 8.033, 11.779], [3.953, 1.818, 8.24], [9.194, 10.172, 11.701], [2.821, 0.724, 5.732], [1.636, 4.69, 12.652], [9.991, 2.781, 5.572], [1.764, 9.721, 12.267], [9.069, 2.975, 8.042], [5.137, 9.336, 12.758], [6.768, 6.92, 7.292], [9.789, 1.638, 8.599], [0.836, 6.633, 6.552], [1.747, 0.734, 12.792], [7.237, 9.408, 7.047], [3.85, 1.576, 9.804], [10.173, 1.77, 10.143], [0.358, 1.574, 12.552], [3.229, 7.18, 5.478], [1.272, 0.677, 5.218], [9.82, 5.15, 11.401], [5.622, 2.362, 11.583], [6.088, 8.648, 9.295], [0.626, 1.377, 19.189], [8.64, 4.821, 19.701], [6.57, 7.95, 16.03], [9.722, 4.771, 23.31], [1.664, 4.776, 23.35], [7.233, 3.028, 21.542], [2.184, 1.227, 17.911], [0.516, -0.479, 22.93], [8.818, 1.021, 15.858], [9.759, 3.02, 21.353], [1.666, 8.27, 23.35], [0.576, 4.518, 19.009], [4.466, 4.782, 23.291], [10.021, -0.471, 19.229], [3.097, 8.275, 21.815], [9.774, 2.977, 19.278], [2.199, 4.936, 17.851], [6.222, 6.516, 18.017], [4.468, 1.282, 23.293], [8.652, 8.162, 19.699], [9.758, 6.522, 21.354], [4.507, 6.527, 21.333], [3.366, 1.2, 19.668], [6.226, 9.934, 17.619], [8.35, 4.778, 21.838], [6.945, 5.116, 15.899], [8.349, 1.278, 21.837], [0.517, 6.523, 22.932], [7.235, 6.53, 21.542], [5.758, -0.47, 22.925], [4.466, 8.28, 23.289], [2.138, 8.268, 17.809], [0.518, 3.022, 22.932], [1.978, -0.478, 21.532], [4.506, 3.026, 21.337], [3.352, 8.346, 19.579], [5.916, 6.491, 13.955], [3.362, 4.864, 19.677], [5.759, 3.029, 22.925], [0.885, 10.007, 17.391], [8.695, 9.833, 17.772], [6.906, 4.78, 23.354], [5.878, 1.407, 19.074], [1.981, 3.026, 21.535], [9.722, 8.279, 23.309], [7.306, 8.228, 18.072], [5.91, 4.674, 19.612], [1.668, 1.272, 23.349], [0.682, 8.363, 19.357], [5.759, 6.53, 22.922], [3.442, 6.586, 17.694], [1.832, 7.897, 15.665], [4.722, 6.559, 19.294], [7.253, 4.808, 18.055], [8.77, 6.491, 17.595], [3.098, 1.275, 21.818], [6.909, 1.282, 23.36], [7.231, -0.468, 21.543], [4.708, 3.064, 19.184], [6.906, 8.281, 23.355], [3.097, 4.777, 21.817], [4.818, -0.378, 19.198], [1.978, 6.525, 21.53], [8.349, 8.281, 21.836], [8.473, 6.971, 14.67], [1.02, 2.021, 16.44], [3.89, 3.3, 14.906], [4.506, -0.472, 21.336], [9.726, 1.272, 23.306], [9.757, -0.481, 21.35], [9.998, 6.53, 19.218], [7.584, 1.122, 17.45], [3.986, 9.262, 13.919], [8.695, 8.579, 13.046], [0.124, 0.344, 15.618], [1.554, 4.836, 16.005], [5.893, 8.388, 19.549], [5.406, 9.83, 15.587], [6.529, 9.518, 13.571], [8.424, 3.038, 17.776], [-0.065, 6.38, 15.628], [0.882, 6.626, 17.714], [3.523, -0.419, 17.49], [6.182, 1.4, 15.887], [3.095, 3.038, 17.834], [8.631, 1.2, 19.645], [5.73, 3.548, 17.414], [1.825, 0.8, 14.423], [1.814, 3.254, 14.623], [1.886, 8.376, 13.74], [5.744, 3.345, 15.392], [10.376, 9.27, 14.416], [7.815, 6.822, 11.67], [5.881, 5.919, 12.105]]}, "notes_on_the_results": {"known_limit": "Where our DFT code holds a lanthanide's 4f shell in the core, it uses pslibrary's PAW files with an added f projector. That projector was set by agreement with VASP, so a repeat in VASP isn't wholly independent. "}, "run_times": ["melt and quench of 2 cells with the learned potential PET-MAD, 64 runs (166 atoms): 2,540 to 7,335 s each on 4 vCPUs (AMD EPYC, Intel Xeon).", "r²SCAN relaxation in our DFT code, 127 runs (166 atoms): 110 to 2,167 s each on 16 vCPUs (AMD EPYC, Intel Xeon).", "HSE06 single point in our DFT code, 3 runs (166 atoms): 571 to 743 s each on 16 vCPUs (AMD EPYC)."]}